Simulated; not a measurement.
{"material": "amorphous Zr₀.₇Si₀.₃O₂ on GaN", "family": "amorphous insulators on GaN and silicon carbide", "design": {"channel": "GaN", "host": "Zr", "guest": "Si", "share": 0.3, "nitrogen": 0}, "what": "one periodic stack of amorphous Zr₀.₇Si₀.₃O₂ and GaN(0001), with two interfaces", "formula": "Ga120Zr26H18N120O83Si11", "method": "Quenched from the melt with the learned potential PET-MAD, and partly relaxed in r²SCAN with the channel's inner planes held. The barriers use this stack's line-up, HSE06 edges for the channel, and dielectric-dependent PBE0 edges for the vibrating glass. The channel is two mirrored halves, whose backs are capped with hydrogen and face each other across a gap.", "check_against_measurements": {"summary": "Barriers for holes were compared with 18 photoemission values from three groups, mostly of simple oxides on GaN. A change of insulator within one group's values was 0.63 eV off, against 1.03 eV for predicting no change, but among the metal oxides alone it was hardly better than predicting no change. Barriers for electrons failed the same check (1.6 eV off, no better than no change), and oxynitrides, the interface's own dipole and the other properties are unchecked.", "properties": {"barrier for holes": {"bar": "missed, with an error in a change of 0.63 eV, where 0.5 was allowed and predicting no change gives 1.03", "least_change_taken_as_resolved": "0.65 eV"}}, "failed": {"barrier for electrons": "an error in a change of 1.63 eV, against a bar of 0.50 and 1.60 for predicting no change"}}, "known_limit": "Against 12 measured cases on GaN and SiC, ten of this method's conduction edges were within about 0.8 eV, as often high as low. MgO's was about 3 eV too low, and that of an oxide of Al and Ti 1.5 eV too high. So a change in the barrier for electrons between insulators was no better than predicting none.", "caveats": ["By our own rule, a cell is partly crystallised if its cations' strongest Bragg peak is over half a perfect crystal's. Glassy ones have 0.15 to 0.4 of it, and some lie between.", "The hybrid's gaps of these glasses can miss those of real films by about 2 eV either way. Silica's is 9.9 eV against a measured 8.9 (Afanas'ev and Stesmans, 2000), and MgO's barriers on GaN are 2.3 eV for holes and 0.1 for electrons, against a measured 1.2 and 2.8 (Supardan and colleagues, 2019)."], "against_photoemission": "This very pair wasn't compared. In the check's ZrO₂ on GaN, the insulator's conduction edge over the channel's valence edge is 0.32 eV below one group's measured value, and the barrier for holes is 0.75 eV above one group's measured value. This design may miss by another amount.", "quench_ps": 13.8, "partly_crystallised": false, "strongest_bragg_peak_of_the_cations": 0.252, "barriers_ev": {"electrons": 2.345, "holes": 0.725}, "r2scan_gap_at_one_k_point_ev": 2.43, "largest_force_left_ev_angstrom": 0.116, "structure_from_learned_potential": {"lattice_angstrom": [[9.567, 5.524, 0.0], [-9.567, 5.524, 0.0], [0.0, 0.0, 45.875]], "sites_fractional": [["Ga", 0.003, 0.5041, 0.6126], ["Ga", 0.1669, 0.836, 0.6094], ["Ga", 0.0019, 0.005, 0.6104], ["Ga", 0.1731, 0.3447, 0.6111], ["Ga", 0.3319, 0.6694, 0.6102], ["Ga", 0.3344, 0.1692, 0.6109], ["Ga", 0.5042, 0.5042, 0.6106], ["Ga", 0.6715, 0.8372, 0.6098], ["Ga", 0.4974, 0.0037, 0.6091], ["Ga", 0.6666, 0.337, 0.6139], ["Ga", 0.8336, 0.6701, 0.6119], ["Ga", 0.8373, 0.1721, 0.612], ["N", 0.1654, 0.669, 0.5968], ["N", 0.3318, 0.0019, 0.5957], ["N", 0.1695, 0.1738, 0.598], ["N", 0.3392, 0.5067, 0.5969], ["N", 0.5019, 0.8372, 0.5977], ["N", 0.5015, 0.3342, 0.5976], ["N", 0.6705, 0.6712, 0.5966], ["N", 0.8353, 0.006, 0.5969], ["N", 0.6678, 0.1705, 0.5987], ["N", 0.8344, 0.5025, 0.5987], ["N", 0.0002, 0.8368, 0.5974], ["N", 0.0034, 0.3393, 0.5974], ["Ga", 0.1659, 0.6663, 0.5546], ["Ga", 0.3329, 0.0003, 0.554], ["Ga", 0.1673, 0.1679, 0.5551], ["Ga", 0.3342, 0.5005, 0.5547], ["Ga", 0.5003, 0.8336, 0.5548], ["Ga", 0.5007, 0.3331, 0.5552], ["Ga", 0.6675, 0.6671, 0.5546], ["Ga", 0.8337, 0.0012, 0.5547], ["Ga", 0.6675, 0.1681, 0.5555], ["Ga", 0.8334, 0.5001, 0.5558], ["Ga", 0.9995, 0.8334, 0.5548], ["Ga", 0.0005, 0.3344, 0.5551], ["N", 0.0, 0.5, 0.541], ["N", 0.1667, 0.8333, 0.541], ["N", 0.0, 0.0, 0.541], ["N", 0.1667, 0.3333, 0.541], ["N", 0.3333, 0.6667, 0.541], ["N", 0.3333, 0.1667, 0.541], ["N", 0.5, 0.5, 0.541], ["N", 0.6667, 0.8333, 0.541], ["N", 0.5, 0.0, 0.541], ["N", 0.6667, 0.3333, 0.541], ["N", 0.8333, 0.6667, 0.541], ["N", 0.8333, 0.1667, 0.541], ["Ga", 0.0, 0.5, 0.4984], ["Ga", 0.1667, 0.8333, 0.4984], ["Ga", 0.0, 0.0, 0.4984], ["Ga", 0.1667, 0.3333, 0.4984], ["Ga", 0.3333, 0.6667, 0.4984], ["Ga", 0.3333, 0.1667, 0.4984], ["Ga", 0.5, 0.5, 0.4984], ["Ga", 0.6667, 0.8333, 0.4984], ["Ga", 0.5, 0.0, 0.4984], ["Ga", 0.6667, 0.3333, 0.4984], ["Ga", 0.8333, 0.6667, 0.4984], ["Ga", 0.8333, 0.1667, 0.4984], ["N", 0.1667, 0.6667, 0.4844], ["N", 0.3333, 1.0, 0.4844], ["N", 0.1667, 0.1667, 0.4844], ["N", 0.3333, 0.5, 0.4844], ["N", 0.5, 0.8333, 0.4844], ["N", 0.5, 0.3333, 0.4844], ["N", 0.6667, 0.6667, 0.4844], ["N", 0.8333, 1.0, 0.4844], ["N", 0.6667, 0.1667, 0.4844], ["N", 0.8333, 0.5, 0.4844], ["N", 0.0, 0.8333, 0.4844], ["N", 1.0, 0.3333, 0.4844], ["Ga", 0.1667, 0.6667, 0.4418], ["Ga", 0.3333, 1.0, 0.4418], ["Ga", 0.1667, 0.1667, 0.4418], ["Ga", 0.3333, 0.5, 0.4418], ["Ga", 0.5, 0.8333, 0.4418], ["Ga", 0.5, 0.3333, 0.4418], ["Ga", 0.6667, 0.6667, 0.4418], ["Ga", 0.8333, 1.0, 0.4418], ["Ga", 0.6667, 0.1667, 0.4418], ["Ga", 0.8333, 0.5, 0.4418], ["Ga", 0.0, 0.8333, 0.4418], ["Ga", 1.0, 0.3333, 0.4418], ["N", 0.0, 0.5, 0.4278], ["N", 0.1667, 0.8333, 0.4278], ["N", 0.0, 0.0, 0.4278], ["N", 0.1667, 0.3333, 0.4278], ["N", 0.3333, 0.6667, 0.4278], ["N", 0.3333, 0.1667, 0.4278], ["N", 0.5, 0.5, 0.4278], ["N", 0.6667, 0.8333, 0.4278], ["N", 0.5, 0.0, 0.4278], ["N", 0.6667, 0.3333, 0.4278], ["N", 0.8333, 0.6667, 0.4278], ["N", 0.8333, 0.1667, 0.4278], ["Ga", 0.0, 0.5, 0.3852], ["Ga", 0.1667, 0.8333, 0.3852], ["Ga", 0.0, 0.0, 0.3852], ["Ga", 0.1667, 0.3333, 0.3852], ["Ga", 0.3333, 0.6667, 0.3852], ["Ga", 0.3333, 0.1667, 0.3852], ["Ga", 0.5, 0.5, 0.3852], ["Ga", 0.6667, 0.8333, 0.3852], ["Ga", 0.5, 0.0, 0.3852], ["Ga", 0.6667, 0.3333, 0.3852], ["Ga", 0.8333, 0.6667, 0.3852], ["Ga", 0.8333, 0.1667, 0.3852], ["N", 0.1667, 0.6667, 0.3712], ["N", 0.3333, 1.0, 0.3712], ["N", 0.1667, 0.1667, 0.3712], ["N", 0.3333, 0.5, 0.3712], ["N", 0.5, 0.8333, 0.3712], ["N", 0.5, 0.3333, 0.3712], ["N", 0.6667, 0.6667, 0.3712], ["N", 0.8333, 1.0, 0.3712], ["N", 0.6667, 0.1667, 0.3712], ["N", 0.8333, 0.5, 0.3712], ["N", 0.0, 0.8333, 0.3712], ["N", 1.0, 0.3333, 0.3712], ["H", 0.3333, 1.0, 0.349], ["H", 0.1667, 0.1667, 0.349], ["H", 0.3333, 0.5, 0.349], ["H", 0.5, 0.8333, 0.349], ["H", 0.6667, 0.6667, 0.349], ["H", 0.6667, 0.1667, 0.349], ["H", 0.8333, 0.5, 0.349], ["H", 0.0, 0.8333, 0.349], ["H", 1.0, 0.3333, 0.349], ["Ga", 0.9926, 0.4934, 0.9984], ["Ga", 0.1619, 0.8305, 0.9982], ["Ga", 0.9986, 0.9966, 0.0006], ["Ga", 0.1631, 0.335, 0.0014], ["Ga", 0.3346, 0.6657, 0.0009], ["Ga", 0.3309, 0.1669, 0.9985], ["Ga", 0.4994, 0.4993, 0.0006], ["Ga", 0.6663, 0.8299, 0.0028], ["Ga", 0.4965, 0.9972, 0.0009], ["Ga", 0.6637, 0.3311, 0.0006], ["Ga", 0.834, 0.6662, 0.9998], ["Ga", 0.8245, 0.1616, 0.0011], ["N", 0.1633, 0.6613, 0.0123], ["N", 0.3288, 0.9986, 0.0126], ["N", 0.1644, 0.1675, 0.0137], ["N", 0.3325, 0.4995, 0.0145], ["N", 0.4979, 0.8327, 0.015], ["N", 0.4971, 0.3324, 0.0137], ["N", 0.6665, 0.6612, 0.0151], ["N", 0.8322, 0.9999, 0.014], ["N", 0.6619, 0.1628, 0.0152], ["N", 0.8308, 0.496, 0.0141], ["N", 0.0006, 0.8318, 0.0147], ["N", 0.9931, 0.3287, 0.0136], ["Ga", 0.1658, 0.6659, 0.0558], ["Ga", 0.3322, 0.9998, 0.0559], ["Ga", 0.1667, 0.1666, 0.0563], ["Ga", 0.3338, 0.5002, 0.057], ["Ga", 0.4997, 0.8335, 0.0572], ["Ga", 0.4996, 0.3332, 0.0564], ["Ga", 0.6671, 0.6652, 0.0571], ["Ga", 0.8339, 0.0004, 0.0568], ["Ga", 0.6661, 0.1663, 0.0572], ["Ga", 0.8332, 0.4996, 0.0563], ["Ga", 0.0003, 0.8328, 0.0566], ["Ga", 0.9989, 0.3332, 0.0566], ["N", 0.0, 0.5, 0.0706], ["N", 0.1667, 0.8333, 0.0706], ["N", 0.0, 0.0, 0.0706], ["N", 0.1667, 0.3333, 0.0706], ["N", 0.3333, 0.6667, 0.0706], ["N", 0.3333, 0.1667, 0.0706], ["N", 0.5, 0.5, 0.0706], ["N", 0.6667, 0.8333, 0.0706], ["N", 0.5, 0.0, 0.0706], ["N", 0.6667, 0.3333, 0.0706], ["N", 0.8333, 0.6667, 0.0706], ["N", 0.8333, 0.1667, 0.0706], ["Ga", 0.0, 0.5, 0.1132], ["Ga", 0.1667, 0.8333, 0.1132], ["Ga", 0.0, 0.0, 0.1132], ["Ga", 0.1667, 0.3333, 0.1132], ["Ga", 0.3333, 0.6667, 0.1132], ["Ga", 0.3333, 0.1667, 0.1132], ["Ga", 0.5, 0.5, 0.1132], ["Ga", 0.6667, 0.8333, 0.1132], ["Ga", 0.5, 0.0, 0.1132], ["Ga", 0.6667, 0.3333, 0.1132], ["Ga", 0.8333, 0.6667, 0.1132], ["Ga", 0.8333, 0.1667, 0.1132], ["N", 0.1667, 0.6667, 0.1272], ["N", 0.3333, 1.0, 0.1272], ["N", 0.1667, 0.1667, 0.1272], ["N", 0.3333, 0.5, 0.1272], ["N", 0.5, 0.8333, 0.1272], ["N", 0.5, 0.3333, 0.1272], ["N", 0.6667, 0.6667, 0.1272], ["N", 0.8333, 1.0, 0.1272], ["N", 0.6667, 0.1667, 0.1272], ["N", 0.8333, 0.5, 0.1272], ["N", 0.0, 0.8333, 0.1272], ["N", 1.0, 0.3333, 0.1272], ["Ga", 0.1667, 0.6667, 0.1698], ["Ga", 0.3333, 1.0, 0.1698], ["Ga", 0.1667, 0.1667, 0.1698], ["Ga", 0.3333, 0.5, 0.1698], ["Ga", 0.5, 0.8333, 0.1698], ["Ga", 0.5, 0.3333, 0.1698], ["Ga", 0.6667, 0.6667, 0.1698], ["Ga", 0.8333, 1.0, 0.1698], ["Ga", 0.6667, 0.1667, 0.1698], ["Ga", 0.8333, 0.5, 0.1698], ["Ga", 0.0, 0.8333, 0.1698], ["Ga", 1.0, 0.3333, 0.1698], ["N", 0.0, 0.5, 0.1838], ["N", 0.1667, 0.8333, 0.1838], ["N", 0.0, 0.0, 0.1838], ["N", 0.1667, 0.3333, 0.1838], ["N", 0.3333, 0.6667, 0.1838], ["N", 0.3333, 0.1667, 0.1838], ["N", 0.5, 0.5, 0.1838], ["N", 0.6667, 0.8333, 0.1838], ["N", 0.5, 0.0, 0.1838], ["N", 0.6667, 0.3333, 0.1838], ["N", 0.8333, 0.6667, 0.1838], ["N", 0.8333, 0.1667, 0.1838], ["Ga", 0.0, 0.5, 0.2265], ["Ga", 0.1667, 0.8333, 0.2265], ["Ga", 0.0, 0.0, 0.2265], ["Ga", 0.1667, 0.3333, 0.2265], ["Ga", 0.3333, 0.6667, 0.2265], ["Ga", 0.3333, 0.1667, 0.2265], ["Ga", 0.5, 0.5, 0.2265], ["Ga", 0.6667, 0.8333, 0.2265], ["Ga", 0.5, 0.0, 0.2265], ["Ga", 0.6667, 0.3333, 0.2265], ["Ga", 0.8333, 0.6667, 0.2265], ["Ga", 0.8333, 0.1667, 0.2265], ["N", 0.1667, 0.6667, 0.2404], ["N", 0.3333, 1.0, 0.2404], ["N", 0.1667, 0.1667, 0.2404], ["N", 0.3333, 0.5, 0.2404], ["N", 0.5, 0.8333, 0.2404], ["N", 0.5, 0.3333, 0.2404], ["N", 0.6667, 0.6667, 0.2404], ["N", 0.8333, 1.0, 0.2404], ["N", 0.6667, 0.1667, 0.2404], ["N", 0.8333, 0.5, 0.2404], ["N", 0.0, 0.8333, 0.2404], ["N", 1.0, 0.3333, 0.2404], ["H", 0.3333, 1.0, 0.2626], ["H", 0.1667, 0.1667, 0.2626], ["H", 0.3333, 0.5, 0.2626], ["H", 0.5, 0.8333, 0.2626], ["H", 0.6667, 0.6667, 0.2626], ["H", 0.6667, 0.1667, 0.2626], ["H", 0.8333, 0.5, 0.2626], ["H", 0.0, 0.8333, 0.2626], ["H", 1.0, 0.3333, 0.2626], ["O", 0.3281, 0.1958, 0.9591], ["O", 0.6428, 0.2915, 0.9619], ["O", 0.6143, 0.046, 0.7625], ["Zr", 0.5304, 0.6502, 0.7317], ["Si", 0.2736, 0.3065, 0.8661], ["Zr", 0.2456, 0.9358, 0.8188], ["O", 0.7896, 0.7033, 0.7712], ["O", 0.6552, 0.4422, 0.751], ["Zr", 0.1801, 0.7006, 0.7525], ["O", 0.0177, 0.5234, 0.6534], ["O", 0.9656, 0.0035, 0.8627], ["O", 0.1303, 0.745, 0.7939], ["Si", 0.3145, 0.3365, 0.72], ["Si", 0.1006, 0.9916, 0.874], ["O", 0.0679, 0.9389, 0.9082], ["O", 0.4589, 0.105, 0.8491], ["O", 0.6827, 0.3488, 0.6544], ["Zr", 0.7691, 0.0578, 0.7345], ["O", 0.3957, 0.38, 0.8412], ["O", 0.0729, 0.1745, 0.9244], ["O", 0.2401, 0.1466, 0.8723], ["O", 0.7667, 0.6796, 0.8703], ["O", 0.3225, 0.9764, 0.6973], ["O", 0.3978, 0.8892, 0.8134], ["Zr", 0.5223, 0.2904, 0.8293], ["O", 0.2751, 0.4632, 0.7222], ["O", 0.975, 0.4659, 0.9571], ["Si", 0.9845, 0.9994, 0.9285], ["Si", 0.3199, 0.9944, 0.6629], ["Si", 0.9359, 0.2298, 0.7946], ["O", 0.5361, 0.5064, 0.649], ["O", 0.1853, 0.3732, 0.6512], ["O", 0.8502, 0.5067, 0.7854], ["Zr", 0.5585, 0.0504, 0.8774], ["O", 0.9989, 0.974, 0.962], ["O", 0.7958, 0.1673, 0.9583], ["Zr", 0.2935, 0.3244, 0.938], ["Zr", 0.2155, 0.5349, 0.6828], ["Zr", 0.4984, 0.8655, 0.7811], ["O", 0.6764, 0.8441, 0.6503], ["O", 0.5113, 0.0064, 0.9599], ["O", 0.3069, 0.5501, 0.8115], ["Zr", 0.3161, 0.7962, 0.9326], ["O", 0.6216, 0.8023, 0.8037], ["Si", 0.3384, 0.0239, 0.732], ["O", 0.0982, 0.5119, 0.7706], ["O", 0.4082, 0.8973, 0.8969], ["O", 0.3308, 0.1339, 0.6501], ["O", 0.864, 0.6577, 0.9616], ["O", 0.3831, 0.6882, 0.9597], ["O", 0.4552, 0.9809, 0.6499], ["O", 0.8303, 0.9369, 0.9159], ["O", 0.027, 0.3535, 0.6954], ["Zr", 0.8461, 0.8573, 0.6803], ["O", 0.4748, 0.5522, 0.7696], ["O", 0.9895, 0.8299, 0.6994], ["O", 0.6864, 0.6843, 0.7007], ["Zr", 0.9817, 0.6316, 0.934], ["O", 0.9271, 0.0306, 0.7577], ["O", 0.0257, 0.9368, 0.8002], ["O", 0.4241, 0.6816, 0.6979], ["O", 0.7098, 0.0044, 0.8676], ["O", 0.3033, 0.1245, 0.8027], ["Zr", 0.5172, 0.847, 0.6713], ["O", 0.1434, 0.6536, 0.7072], ["Zr", 0.0099, 0.6855, 0.6799], ["Zr", 0.695, 0.8052, 0.8838], ["Zr", 0.9747, 0.2971, 0.9336], ["Si", 0.7998, 0.5505, 0.869], ["O", 0.159, 0.6454, 0.9147], ["O", 0.1718, 0.8082, 0.9582], ["O", 0.6152, 0.2512, 0.798], ["O", 0.3555, 0.687, 0.7568], ["O", 0.292, 0.2924, 0.754], ["Zr", 0.6423, 0.4956, 0.6807], ["Zr", 0.8275, 0.8846, 0.7879], ["O", 0.3433, 0.9015, 0.751], ["O", 0.324, 0.6781, 0.6499], ["O", 0.6572, 0.7938, 0.9645], ["O", 0.6249, 0.5052, 0.8082], ["O", 0.1302, 0.2944, 0.8554], ["Zr", 0.8402, 0.3362, 0.6803], ["O", 0.6587, 0.8435, 0.7483], ["O", 0.667, 0.3994, 0.8598], ["O", 0.3314, 0.3858, 0.8971], ["O", 0.8567, 0.5439, 0.9012], ["O", 0.2062, 0.2168, 0.6987], ["O", 0.8625, 0.201, 0.6516], ["O", 0.844, 0.686, 0.6525], ["O", 0.8382, 0.515, 0.696], ["Zr", 0.0007, 0.5423, 0.8113], ["O", 0.1777, 0.8515, 0.6506], ["O", 0.4745, 0.5127, 0.9586], ["O", 0.1641, 0.3703, 0.9609], ["O", 0.4753, 0.4254, 0.7086], ["O", 0.1928, 0.0109, 0.7425], ["Si", 0.6396, 0.1574, 0.9478], ["O", 0.9248, 0.2755, 0.8938], ["Zr", 0.1434, 0.1021, 0.7741], ["Zr", 0.2583, 0.4634, 0.7725], ["Si", 0.5232, 0.6766, 0.9483], ["O", 0.6181, 0.9648, 0.7022], ["O", 0.0967, 0.2654, 0.7872], ["Zr", 0.4993, 0.5963, 0.8217], ["O", 0.944, 0.3341, 0.8212], ["O", 0.8581, 0.2379, 0.7656], ["O", 0.9901, 0.0139, 0.6503], ["O", 0.5406, 0.7042, 0.9142], ["O", 0.1404, 0.8921, 0.8558], ["O", 0.8883, 0.0388, 0.7002], ["O", 0.9252, 0.584, 0.8456], ["Si", 0.7235, 0.5409, 0.779], ["Zr", 0.6624, 0.2623, 0.7566], ["O", 0.7515, 0.2317, 0.716], ["Zr", 0.9255, 0.1628, 0.8571], ["Zr", 0.0435, 0.1938, 0.6753], ["O", 0.4759, 0.1712, 0.736], ["O", 0.8627, 0.0815, 0.8128], ["O", 0.5349, 0.7024, 0.8567], ["O", 0.6373, 0.1642, 0.9131]]}, "structure_after_r2scan": {"lattice_angstrom": [[9.567, 5.524, 0.0], [-9.567, 5.524, 0.0], [0.0, 0.0, 45.875]], "sites_fractional": [["Ga", 0.004, 0.5038, 0.613], ["Ga", 0.1678, 0.8355, 0.6098], ["Ga", 0.0026, 0.0046, 0.6106], ["Ga", 0.1743, 0.3442, 0.6115], ["Ga", 0.3329, 0.6689, 0.6104], ["Ga", 0.3353, 0.1684, 0.6116], ["Ga", 0.5053, 0.5036, 0.6111], ["Ga", 0.6724, 0.8367, 0.6101], ["Ga", 0.4985, 0.0031, 0.6094], ["Ga", 0.6678, 0.3365, 0.6143], ["Ga", 0.8346, 0.6696, 0.6122], ["Ga", 0.8384, 0.1719, 0.6123], ["N", 0.1666, 0.6689, 0.597], ["N", 0.3329, 0.0015, 0.596], ["N", 0.1707, 0.1734, 0.5982], ["N", 0.3403, 0.5063, 0.5971], ["N", 0.5031, 0.837, 0.5977], ["N", 0.5023, 0.3335, 0.598], ["N", 0.6715, 0.6708, 0.5969], ["N", 0.8362, 0.0057, 0.5971], ["N", 0.6688, 0.1701, 0.5989], ["N", 0.8355, 0.5023, 0.5989], ["N", 0.0014, 0.8365, 0.5976], ["N", 0.0045, 0.3393, 0.5977], ["Ga", 0.1659, 0.6663, 0.5548], ["Ga", 0.333, 0.0003, 0.5542], ["Ga", 0.1676, 0.168, 0.5554], ["Ga", 0.3343, 0.5005, 0.5549], ["Ga", 0.5004, 0.8336, 0.5549], ["Ga", 0.5008, 0.3331, 0.5555], ["Ga", 0.6676, 0.667, 0.5548], ["Ga", 0.8337, 0.0013, 0.5549], ["Ga", 0.6676, 0.1681, 0.5557], ["Ga", 0.8336, 0.5001, 0.556], ["Ga", 0.9996, 0.8334, 0.555], ["Ga", 0.0007, 0.3345, 0.5554], ["N", 0.0, 0.5, 0.541], ["N", 0.1667, 0.8333, 0.541], ["N", 0.0, 0.0, 0.541], ["N", 0.1667, 0.3333, 0.541], ["N", 0.3333, 0.6667, 0.541], ["N", 0.3333, 0.1667, 0.541], ["N", 0.5, 0.5, 0.541], ["N", 0.6667, 0.8333, 0.541], ["N", 0.5, 0.0, 0.541], ["N", 0.6667, 0.3333, 0.541], ["N", 0.8333, 0.6667, 0.541], ["N", 0.8333, 0.1667, 0.541], ["Ga", 0.0, 0.5, 0.4984], ["Ga", 0.1667, 0.8333, 0.4984], ["Ga", 0.0, 0.0, 0.4984], ["Ga", 0.1667, 0.3333, 0.4984], ["Ga", 0.3333, 0.6667, 0.4984], ["Ga", 0.3333, 0.1667, 0.4984], ["Ga", 0.5, 0.5, 0.4984], ["Ga", 0.6667, 0.8333, 0.4984], ["Ga", 0.5, 0.0, 0.4984], ["Ga", 0.6667, 0.3333, 0.4984], ["Ga", 0.8333, 0.6667, 0.4984], ["Ga", 0.8333, 0.1667, 0.4984], ["N", 0.1667, 0.6667, 0.4844], ["N", 0.3333, 1.0, 0.4844], ["N", 0.1667, 0.1667, 0.4844], ["N", 0.3333, 0.5, 0.4844], ["N", 0.5, 0.8333, 0.4844], ["N", 0.5, 0.3333, 0.4844], ["N", 0.6667, 0.6667, 0.4844], ["N", 0.8333, 1.0, 0.4844], ["N", 0.6667, 0.1667, 0.4844], ["N", 0.8333, 0.5, 0.4844], ["N", 0.0, 0.8333, 0.4844], ["N", 1.0, 0.3333, 0.4844], ["Ga", 0.1667, 0.6667, 0.4418], ["Ga", 0.3333, 1.0, 0.4418], ["Ga", 0.1667, 0.1667, 0.4418], ["Ga", 0.3333, 0.5, 0.4418], ["Ga", 0.5, 0.8333, 0.4418], ["Ga", 0.5, 0.3333, 0.4418], ["Ga", 0.6667, 0.6667, 0.4418], ["Ga", 0.8333, 1.0, 0.4418], ["Ga", 0.6667, 0.1667, 0.4418], ["Ga", 0.8333, 0.5, 0.4418], ["Ga", 0.0, 0.8333, 0.4418], ["Ga", 1.0, 0.3333, 0.4418], ["N", 0.0, 0.5, 0.4278], ["N", 0.1667, 0.8333, 0.4278], ["N", 0.0, 0.0, 0.4278], ["N", 0.1667, 0.3333, 0.4278], ["N", 0.3333, 0.6667, 0.4278], ["N", 0.3333, 0.1667, 0.4278], ["N", 0.5, 0.5, 0.4278], ["N", 0.6667, 0.8333, 0.4278], ["N", 0.5, 0.0, 0.4278], ["N", 0.6667, 0.3333, 0.4278], ["N", 0.8333, 0.6667, 0.4278], ["N", 0.8333, 0.1667, 0.4278], ["Ga", 0.0, 0.5, 0.3852], ["Ga", 0.1667, 0.8333, 0.3852], ["Ga", 0.0, 0.0, 0.3852], ["Ga", 0.1667, 0.3333, 0.3852], ["Ga", 0.3333, 0.6667, 0.3852], ["Ga", 0.3333, 0.1667, 0.3852], ["Ga", 0.5, 0.5, 0.3852], ["Ga", 0.6667, 0.8333, 0.3852], ["Ga", 0.5, 0.0, 0.3852], ["Ga", 0.6667, 0.3333, 0.3852], ["Ga", 0.8333, 0.6667, 0.3852], ["Ga", 0.8333, 0.1667, 0.3852], ["N", 0.1667, 0.6667, 0.3712], ["N", 0.3333, 1.0, 0.3712], ["N", 0.1667, 0.1667, 0.3712], ["N", 0.3333, 0.5, 0.3712], ["N", 0.5, 0.8333, 0.3712], ["N", 0.5, 0.3333, 0.3712], ["N", 0.6667, 0.6667, 0.3712], ["N", 0.8333, 1.0, 0.3712], ["N", 0.6667, 0.1667, 0.3712], ["N", 0.8333, 0.5, 0.3712], ["N", 0.0, 0.8333, 0.3712], ["N", 1.0, 0.3333, 0.3712], ["H", 0.3333, 1.0, 0.349], ["H", 0.1667, 0.1667, 0.349], ["H", 0.3333, 0.5, 0.349], ["H", 0.5, 0.8333, 0.349], ["H", 0.6667, 0.6667, 0.349], ["H", 0.6667, 0.1667, 0.349], ["H", 0.8333, 0.5, 0.349], ["H", 0.0, 0.8333, 0.349], ["H", 1.0, 0.3333, 0.349], ["Ga", 0.9917, 0.4924, 0.9979], ["Ga", 0.1623, 0.8288, 0.9977], ["Ga", 0.998, 0.9943, 0.0005], ["Ga", 0.1626, 0.3337, 0.0015], ["Ga", 0.3333, 0.6636, 0.0013], ["Ga", 0.3303, 0.1647, 0.9987], ["Ga", 0.499, 0.4975, 0.0005], ["Ga", 0.6653, 0.8275, 0.0026], ["Ga", 0.4965, 0.9953, 0.0009], ["Ga", 0.6628, 0.3287, 0.0005], ["Ga", 0.8338, 0.6644, 0.9998], ["Ga", 0.8245, 0.1603, 0.0009], ["N", 0.1624, 0.6597, 0.0123], ["N", 0.3289, 0.9967, 0.0126], ["N", 0.1636, 0.1659, 0.0136], ["N", 0.3322, 0.4977, 0.0147], ["N", 0.4976, 0.8308, 0.0151], ["N", 0.4967, 0.3309, 0.0137], ["N", 0.6663, 0.6593, 0.0151], ["N", 0.8315, 0.998, 0.0138], ["N", 0.6619, 0.161, 0.0153], ["N", 0.8302, 0.4938, 0.014], ["N", 0.0011, 0.8301, 0.0146], ["N", 0.9927, 0.328, 0.0135], ["Ga", 0.1654, 0.6658, 0.0557], ["Ga", 0.3321, 0.9994, 0.0558], ["Ga", 0.1665, 0.1664, 0.0562], ["Ga", 0.3337, 0.5, 0.057], ["Ga", 0.4997, 0.8335, 0.0571], ["Ga", 0.4996, 0.3331, 0.0563], ["Ga", 0.6671, 0.6649, 0.057], ["Ga", 0.8337, 0.0002, 0.0566], ["Ga", 0.6661, 0.1661, 0.0571], ["Ga", 0.8331, 0.4993, 0.0562], ["Ga", 0.0005, 0.8326, 0.0565], ["Ga", 0.9988, 0.3332, 0.0564], ["N", 0.0, 0.5, 0.0706], ["N", 0.1667, 0.8333, 0.0706], ["N", 0.0, 0.0, 0.0706], ["N", 0.1667, 0.3333, 0.0706], ["N", 0.3333, 0.6667, 0.0706], ["N", 0.3333, 0.1667, 0.0706], ["N", 0.5, 0.5, 0.0706], ["N", 0.6667, 0.8333, 0.0706], ["N", 0.5, 0.0, 0.0706], ["N", 0.6667, 0.3333, 0.0706], ["N", 0.8333, 0.6667, 0.0706], ["N", 0.8333, 0.1667, 0.0706], ["Ga", 0.0, 0.5, 0.1132], ["Ga", 0.1667, 0.8333, 0.1132], ["Ga", 0.0, 0.0, 0.1132], ["Ga", 0.1667, 0.3333, 0.1132], ["Ga", 0.3333, 0.6667, 0.1132], ["Ga", 0.3333, 0.1667, 0.1132], ["Ga", 0.5, 0.5, 0.1132], ["Ga", 0.6667, 0.8333, 0.1132], ["Ga", 0.5, 0.0, 0.1132], ["Ga", 0.6667, 0.3333, 0.1132], ["Ga", 0.8333, 0.6667, 0.1132], ["Ga", 0.8333, 0.1667, 0.1132], ["N", 0.1667, 0.6667, 0.1272], ["N", 0.3333, 1.0, 0.1272], ["N", 0.1667, 0.1667, 0.1272], ["N", 0.3333, 0.5, 0.1272], ["N", 0.5, 0.8333, 0.1272], ["N", 0.5, 0.3333, 0.1272], ["N", 0.6667, 0.6667, 0.1272], ["N", 0.8333, 1.0, 0.1272], ["N", 0.6667, 0.1667, 0.1272], ["N", 0.8333, 0.5, 0.1272], ["N", 0.0, 0.8333, 0.1272], ["N", 1.0, 0.3333, 0.1272], ["Ga", 0.1667, 0.6667, 0.1698], ["Ga", 0.3333, 1.0, 0.1698], ["Ga", 0.1667, 0.1667, 0.1698], ["Ga", 0.3333, 0.5, 0.1698], ["Ga", 0.5, 0.8333, 0.1698], ["Ga", 0.5, 0.3333, 0.1698], ["Ga", 0.6667, 0.6667, 0.1698], ["Ga", 0.8333, 1.0, 0.1698], ["Ga", 0.6667, 0.1667, 0.1698], ["Ga", 0.8333, 0.5, 0.1698], ["Ga", 0.0, 0.8333, 0.1698], ["Ga", 1.0, 0.3333, 0.1698], ["N", 0.0, 0.5, 0.1838], ["N", 0.1667, 0.8333, 0.1838], ["N", 0.0, 0.0, 0.1838], ["N", 0.1667, 0.3333, 0.1838], ["N", 0.3333, 0.6667, 0.1838], ["N", 0.3333, 0.1667, 0.1838], ["N", 0.5, 0.5, 0.1838], ["N", 0.6667, 0.8333, 0.1838], ["N", 0.5, 0.0, 0.1838], ["N", 0.6667, 0.3333, 0.1838], ["N", 0.8333, 0.6667, 0.1838], ["N", 0.8333, 0.1667, 0.1838], ["Ga", 0.0, 0.5, 0.2265], ["Ga", 0.1667, 0.8333, 0.2265], ["Ga", 0.0, 0.0, 0.2265], ["Ga", 0.1667, 0.3333, 0.2265], ["Ga", 0.3333, 0.6667, 0.2265], ["Ga", 0.3333, 0.1667, 0.2265], ["Ga", 0.5, 0.5, 0.2265], ["Ga", 0.6667, 0.8333, 0.2265], ["Ga", 0.5, 0.0, 0.2265], ["Ga", 0.6667, 0.3333, 0.2265], ["Ga", 0.8333, 0.6667, 0.2265], ["Ga", 0.8333, 0.1667, 0.2265], ["N", 0.1667, 0.6667, 0.2404], ["N", 0.3333, 1.0, 0.2404], ["N", 0.1667, 0.1667, 0.2404], ["N", 0.3333, 0.5, 0.2404], ["N", 0.5, 0.8333, 0.2404], ["N", 0.5, 0.3333, 0.2404], ["N", 0.6667, 0.6667, 0.2404], ["N", 0.8333, 1.0, 0.2404], ["N", 0.6667, 0.1667, 0.2404], ["N", 0.8333, 0.5, 0.2404], ["N", 0.0, 0.8333, 0.2404], ["N", 1.0, 0.3333, 0.2404], ["H", 0.3333, 1.0, 0.2626], ["H", 0.1667, 0.1667, 0.2626], ["H", 0.3333, 0.5, 0.2626], ["H", 0.5, 0.8333, 0.2626], ["H", 0.6667, 0.6667, 0.2626], ["H", 0.6667, 0.1667, 0.2626], ["H", 0.8333, 0.5, 0.2626], ["H", 0.0, 0.8333, 0.2626], ["H", 1.0, 0.3333, 0.2626], ["O", 0.3259, 0.1888, 0.9593], ["O", 0.6417, 0.2858, 0.962], ["O", 0.6211, 0.0428, 0.7632], ["Zr", 0.5345, 0.6523, 0.732], ["Si", 0.276, 0.3064, 0.8675], ["Zr", 0.2465, 0.9337, 0.8187], ["O", 0.7967, 0.6989, 0.7729], ["O", 0.6581, 0.4382, 0.751], ["Zr", 0.1855, 0.6973, 0.753], ["O", 0.0198, 0.5225, 0.6538], ["O", 0.971, 0.0045, 0.8635], ["O", 0.1316, 0.7407, 0.7941], ["Si", 0.3174, 0.3352, 0.7202], ["Si", 0.1046, 0.9917, 0.8749], ["O", 0.0664, 0.9329, 0.9088], ["O", 0.4543, 0.1005, 0.8497], ["O", 0.6851, 0.3477, 0.6547], ["Zr", 0.7749, 0.0546, 0.7352], ["O", 0.4014, 0.3791, 0.8435], ["O", 0.0639, 0.165, 0.9253], ["O", 0.2433, 0.1481, 0.8757], ["O", 0.7459, 0.6684, 0.8663], ["O", 0.326, 0.9727, 0.6979], ["O", 0.4013, 0.8891, 0.8133], ["Zr", 0.5209, 0.2842, 0.8289], ["O", 0.2762, 0.4606, 0.7226], ["O", 0.9725, 0.4645, 0.9567], ["Si", 0.978, 0.9896, 0.9286], ["Si", 0.3218, 0.9922, 0.6634], ["Si", 0.9423, 0.2294, 0.795], ["O", 0.5374, 0.5055, 0.6495], ["O", 0.1872, 0.3712, 0.6516], ["O", 0.8482, 0.4946, 0.7856], ["Zr", 0.5584, 0.0477, 0.877], ["O", 0.9925, 0.9638, 0.9622], ["O", 0.7965, 0.1649, 0.9583], ["Zr", 0.2871, 0.3143, 0.938], ["Zr", 0.2175, 0.5334, 0.6831], ["Zr", 0.5051, 0.8638, 0.7822], ["O", 0.6767, 0.8412, 0.6506], ["O", 0.5129, 0.0013, 0.96], ["O", 0.3169, 0.5464, 0.8121], ["Zr", 0.3162, 0.7876, 0.9315], ["O", 0.6285, 0.7993, 0.8056], ["Si", 0.3441, 0.0213, 0.7326], ["O", 0.1044, 0.5102, 0.7716], ["O", 0.408, 0.8948, 0.8964], ["O", 0.332, 0.1318, 0.6508], ["O", 0.863, 0.6533, 0.9618], ["O", 0.3776, 0.6811, 0.9606], ["O", 0.4577, 0.9799, 0.6504], ["O", 0.8231, 0.9196, 0.9159], ["O", 0.0289, 0.3514, 0.6957], ["Zr", 0.8474, 0.8554, 0.6803], ["O", 0.4832, 0.552, 0.7693], ["O", 0.99, 0.8276, 0.6997], ["O", 0.6895, 0.6828, 0.7011], ["Zr", 0.9811, 0.6335, 0.9333], ["O", 0.933, 0.0296, 0.7585], ["O", 0.0321, 0.9359, 0.8006], ["O", 0.4233, 0.6797, 0.6985], ["O", 0.7102, 0.9995, 0.8681], ["O", 0.3056, 0.1253, 0.8039], ["Zr", 0.518, 0.8443, 0.6717], ["O", 0.1452, 0.6511, 0.7077], ["Zr", 0.012, 0.684, 0.6806], ["Zr", 0.6836, 0.7987, 0.8834], ["Zr", 0.974, 0.2969, 0.9335], ["Si", 0.7931, 0.5483, 0.8675], ["O", 0.1561, 0.6374, 0.9146], ["O", 0.1747, 0.8043, 0.9578], ["O", 0.6149, 0.2423, 0.7982], ["O", 0.3612, 0.6848, 0.7577], ["O", 0.2968, 0.292, 0.7542], ["Zr", 0.6443, 0.4941, 0.681], ["Zr", 0.832, 0.8808, 0.7884], ["O", 0.3488, 0.8988, 0.7517], ["O", 0.3269, 0.6757, 0.6501], ["O", 0.6515, 0.7856, 0.9647], ["O", 0.6249, 0.4971, 0.8084], ["O", 0.1323, 0.2912, 0.856], ["Zr", 0.8421, 0.3339, 0.6807], ["O", 0.6658, 0.8411, 0.7502], ["O", 0.6671, 0.3907, 0.8602], ["O", 0.3274, 0.3895, 0.8983], ["O", 0.8552, 0.5582, 0.9003], ["O", 0.2075, 0.2144, 0.6992], ["O", 0.8624, 0.1981, 0.652], ["O", 0.8462, 0.6849, 0.6528], ["O", 0.8406, 0.5127, 0.6965], ["Zr", 0.0018, 0.5396, 0.8116], ["O", 0.1795, 0.8495, 0.6512], ["O", 0.47, 0.5059, 0.9587], ["O", 0.1616, 0.3645, 0.961], ["O", 0.4776, 0.423, 0.7087], ["O", 0.2001, 0.0109, 0.7434], ["Si", 0.6393, 0.1525, 0.9477], ["O", 0.9235, 0.273, 0.8938], ["Zr", 0.147, 0.1018, 0.7743], ["Zr", 0.2662, 0.4624, 0.773], ["Si", 0.5166, 0.6694, 0.9485], ["O", 0.6235, 0.9533, 0.7031], ["O", 0.1034, 0.2658, 0.7882], ["Zr", 0.5067, 0.5955, 0.8238], ["O", 0.9482, 0.3323, 0.8217], ["O", 0.8644, 0.2368, 0.766], ["O", 0.9914, 0.0126, 0.6505], ["O", 0.5285, 0.7019, 0.9147], ["O", 0.1455, 0.8945, 0.8563], ["O", 0.894, 0.0367, 0.7008], ["O", 0.9212, 0.584, 0.8447], ["Si", 0.7243, 0.5348, 0.7794], ["Zr", 0.6697, 0.2607, 0.7571], ["O", 0.7536, 0.225, 0.716], ["Zr", 0.9281, 0.1605, 0.8571], ["Zr", 0.0455, 0.1917, 0.6758], ["O", 0.4826, 0.1676, 0.7364], ["O", 0.8682, 0.0805, 0.813], ["O", 0.5181, 0.7006, 0.858], ["O", 0.6378, 0.1596, 0.9131]]}, "definitions": "The barrier for holes is the channel's valence edge less the insulator's, and that for electrons is the insulator's conduction edge less the channel's. By our own rule, the glass's valence edge passes over one filled level for every 20 anions, which in oxides usually puts it 0.2 to 0.7 eV under the highest, and with nitrogen can put it further. Its conduction edge passes over up to as many empty levels that are spread over fewer than ten atoms.", "run_times": ["r²SCAN and HSE06 on the channel's crystal (4 atoms): 11 s on 16 vCPUs (Intel Xeon).", "melt, quench and vibrations of the glass with PET-MAD, 6 runs (102 atoms): 1,764 to 1,959 s each on 4 vCPUs (AMD EPYC).", "r²SCAN relaxation of the glass in the DFT code, 6 runs (102 atoms): 129 to 312 s each on 16 vCPUs (AMD EPYC, Intel Xeon).", "levels of the glass in the DFT code, once with HSE06 and twice with dielectric-dependent PBE0, 6 runs (102 atoms): 191 to 314 s each on 16 vCPUs (AMD EPYC, Intel Xeon).", "melt and quench of the insulator on the channel with PET-MAD, 10 runs (288 atoms): 679 to 1,667 s each on 16 vCPUs (AMD EPYC, Intel Xeon).", "r²SCAN relaxation of the stack in the DFT code, 10 runs (378 atoms): 365 to 804 s each on 16 vCPUs (AMD EPYC, Intel Xeon)."]}